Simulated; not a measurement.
{"formula": "AgCoF4", "space_group": "P2_1/c", "property": "Bader charges", "method": {"name": "r²SCAN+U (U = 2.3 eV on Co), with Bader's analysis of the density", "program": "our DFT code", "known_error": "In our tests on over 100 crystals, our DFT code's and VASP's mean charges of an element differed by 0.01 e in the median, and by about 0.3 e at most, in perchlorates, where our DFT code's match a calculation with all the electrons."}, "notes": ["Sites are numbered by element in the order of the structure's list, and are given only where an element's atoms differ by 0.05 e or more.", "A Bader charge is not an oxidation state: in a salt it's usually smaller, and in an alloy it also counts how the atoms share the space.", "Our own script averages the atoms' charges, and gives any maximum of the density on a bond between two like atoms of a non-metal or metalloid to those atoms.", "The remaining notes are on the crystal's structure and ground state.", "In our tests on five chlorides and bromides, the gap in r²SCAN with a U was up to 1.5 eV too narrow. We have tested no fluoride, whose gap may be several eV too narrow.", "r²SCAN+U can choose the wrong magnetic order, or give one to a crystal that really has none."], "structure": {"cell": {"a": 5.602, "b": 5.095, "c": 5.339, "beta": 97.43}, "sites": [["Ag", "2a", 0, 0, 0], ["Co", "2d", 0.5, 0, 0.5], ["F", "4e", 0.1949, 0.1309, 0.4098], ["F", "4e", 0.3909, 0.6904, 0.2875]], "relaxed_in": "r²SCAN+U (U = 2.3 eV on Co)", "starting_structure": "a guess, made by putting other elements into another crystal's structure, and relaxing or resizing it with learned potentials"}, "values": {"mean_charges_e": {"Ag": 0.9, "Co": 1.96, "F": -0.71}, "charges_of_unlike_sites_e": {"F1": -0.69, "F2": -0.74}, "mean_basin_volumes_Å3": {"Ag": 18.2, "Co": 7.4, "F": 12.5}}, "ground_state": {"method": "r²SCAN+U", "program": "our DFT code", "energy_above_hull_meV_per_atom": 0, "magnetic_order": "antiferromagnetic"}, "notes_on_the_results": {"notes": ["The remaining notes are on the crystal's structure and ground state.", "The crystal's relaxation began in space group P-1 with 12 atoms in the primitive cell, and ended within 0.03 Å of the higher symmetry of space group P2_1/c."]}, "run_times": {"this_property": ["Our DFT code, r²SCAN+U single point with Bader charges (12 atoms, 250 k-points, spin-polarised): 63 s on 16 vCPUs (Intel Xeon)."]}}